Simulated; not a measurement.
{"formula": "La10Tc2Br15", "space_group": "P-1", "property": "electric field gradients and quadrupole couplings", "method": {"name": "r²SCAN+rVV10", "program": "dft", "known_error": "In our tests on 74 crystals, none a known magnet or with a U, 83 quadrupole couplings lay typically 10% from the measured ones, but small ones can be far off, and in four salts with nearly degenerate d orbitals Fe's Mössbauer splittings were mostly 1.6 to 3 times too large."}, "notes": ["The gradients are for atoms at rest. Vzz is the tensor's principal value of largest size. A coupling is the size of eQVzz/h, for the isotope's tabulated quadrupole moment Q (Stone, IAEA, INDC(NDS)-0833, 2021). A site's number counts its element's sites in the structure's order.", "The gradients are those of the magnetic state, whose order, uneven filling of the orbitals or slight distortion can give a site a gradient or an asymmetry that the structure's symmetry forbids. Where it makes a site's atoms differ, the largest is given. An NQR line leaves out the hyperfine field of that order, which would split it.", "The remaining notes are on the crystal's structure and ground state.", "r²SCAN+rVV10 can choose the wrong magnetic order, or give one to a crystal that really has none."], "caution": "Some of these results are doubtful; see the notes after them.", "structure": {"cell": {"a": 9.394, "b": 10.622, "c": 11.232, "alpha": 89.79, "beta": 67.72, "gamma": 68.08}, "sites": [["La", "2i", 0.1748, 0.4424, 0.2838], ["La", "2i", 0.2532, 0.095, 0.0533], ["La", "2i", 0.3326, 0.7422, 0.8124], ["La", "2i", 0.4134, 0.043, 0.3291], ["La", "2i", 0.4803, 0.6997, 0.0904], ["Tc", "2i", 0.482, 0.1996, 0.1176], ["Br", "1a", 0, 0, 0], ["Br", "2i", 0.0728, 0.6434, 0.768], ["Br", "2i", 0.1146, 0.2954, 0.516], ["Br", "2i", 0.1662, 0.945, 0.2906], ["Br", "2i", 0.2239, 0.5964, 0.0517], ["Br", "2i", 0.2859, 0.2382, 0.8114], ["Br", "2i", 0.3544, 0.8929, 0.5793], ["Br", "2i", 0.4024, 0.5476, 0.3419]], "relaxed_in": "r²SCAN+rVV10", "starting_structure": "a guess, made by putting other elements into another crystal's structure, and relaxing or resizing it with learned potentials"}, "values": {"sites": {"La1": {"Vzz_1e21_V_per_m2": -7.14, "asymmetry": 0.88, "isotope": "139La", "quadrupole_coupling_size_MHz": 35.5, "highest_NQR_line_MHz": 6.98}, "La2": {"Vzz_1e21_V_per_m2": 8.17, "asymmetry": 0.93, "isotope": "139La", "quadrupole_coupling_size_MHz": 40.7, "highest_NQR_line_MHz": 7.91}, "La3": {"Vzz_1e21_V_per_m2": 12.6, "asymmetry": 0.34, "isotope": "139La", "quadrupole_coupling_size_MHz": 62.5, "highest_NQR_line_MHz": 13.2}, "La4": {"Vzz_1e21_V_per_m2": -1.6, "asymmetry": 0.16, "isotope": "139La", "quadrupole_coupling_size_MHz": 7.99, "highest_NQR_line_MHz": 1.71}, "La5": {"Vzz_1e21_V_per_m2": 8.62, "asymmetry": 0.51, "isotope": "139La", "quadrupole_coupling_size_MHz": 43.0, "highest_NQR_line_MHz": 8.96}, "Tc": {"Vzz_1e21_V_per_m2": -36.6, "asymmetry": 0.23, "isotope": "99Tc", "quadrupole_coupling_size_MHz": 114, "highest_NQR_line_MHz": 19.0}, "Br1": {"Vzz_1e21_V_per_m2": -8.96, "asymmetry": 0.63, "Vzz_axis": "at 86° to its shortest bond (to La)", "isotope": "79Br", "quadrupole_coupling_size_MHz": 66.9, "highest_NQR_line_MHz": 35.6}, "Br2": {"Vzz_1e21_V_per_m2": 8.99, "asymmetry": 0.75, "Vzz_axis": "towards a neighbouring La", "isotope": "79Br", "quadrupole_coupling_size_MHz": 67.1, "highest_NQR_line_MHz": 36.6}, "Br3": {"Vzz_1e21_V_per_m2": -8.54, "asymmetry": 0.85, "Vzz_axis": "at 89° to its shortest bond (to La)", "isotope": "79Br", "quadrupole_coupling_size_MHz": 63.8, "highest_NQR_line_MHz": 35.5}, "Br4": {"Vzz_1e21_V_per_m2": -2.43, "asymmetry": 0.19, "Vzz_axis": "at 75° to its shortest bond (to La)", "isotope": "79Br", "quadrupole_coupling_size_MHz": 18.1, "highest_NQR_line_MHz": 9.11}, "Br5": {"Vzz_1e21_V_per_m2": 3.83, "asymmetry": 0.4, "Vzz_axis": "towards a neighbouring La", "isotope": "79Br", "quadrupole_coupling_size_MHz": 28.6, "highest_NQR_line_MHz": 14.7}, "Br6": {"Vzz_1e21_V_per_m2": -3.06, "asymmetry": 0.21, "Vzz_axis": "at 76° to its shortest bond (to La)", "isotope": "79Br", "quadrupole_coupling_size_MHz": 22.8, "highest_NQR_line_MHz": 11.5}, "Br7": {"Vzz_1e21_V_per_m2": 7.95, "asymmetry": 0.95, "Vzz_axis": "towards a neighbouring La", "isotope": "79Br", "quadrupole_coupling_size_MHz": 59.3, "highest_NQR_line_MHz": 33.8}, "Br8": {"Vzz_1e21_V_per_m2": 2.92, "asymmetry": 0.19, "Vzz_axis": "towards a neighbouring La", "isotope": "79Br", "quadrupole_coupling_size_MHz": 21.8, "highest_NQR_line_MHz": 11.0}}}, "ground_state": {"method": "r²SCAN+rVV10", "program": "dft", "energy_above_hull_meV_per_atom": 0, "magnetic_order": "ferromagnetic", "kind_of_order_is_decided_in_this_method": false}, "notes_on_the_results": {"notes": ["By Löwdin's projections, Br1's p orbital along the axis of Vzz holds 1.88 electrons, and the two across it 1.76 each on average; Br2's p orbital along the axis of Vzz holds 1.73 electrons, and the two across it 1.85 each on average; Br3's p orbital along the axis of Vzz holds 1.87 electrons, and the two across it 1.76 each on average. These counts move charge from anions to cations, so they compare only between sites with like neighbours, and to about 0.03 electron. In our tests an imbalance of under 0.2 electron followed the gradient poorly.", "Where the asymmetry is near 1, Vzz's sign and axis say little.", "The remaining notes are on the crystal's structure and ground state.", "The magnetic order is undecided, since a rougher run with opposed spins, which are slight within the atomic spheres, ended near or below parallel spins and wasn't followed up.", "In r²SCAN+rVV10, a gap as narrow as this crystal's is often half the real one, or less."]}, "run_times": {"this_property": ["r²SCAN+rVV10 single point with electric field gradients (27 atoms, 48 k-points, spin-polarised): 5.7 min on 16 vCPUs (Intel Xeon).", "r²SCAN+rVV10 single point (27 atoms, 48 k-points, spin-polarised): 5.6 min on 16 vCPUs (Intel Xeon).", "Together these used 3.0 vCPU-hours."]}}